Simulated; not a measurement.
{"formula": "La8RuRhPt2", "space_group": "P2/m", "property": "electric field gradients and quadrupole couplings", "method": {"name": "r²SCAN", "program": "dft", "known_error": "These runs use's own PAW data, which differ from the ground state's."}, "notes": ["The gradients are for atoms at rest. Vzz is the tensor's principal value of largest size. A coupling is the size of eQVzz/h, for the isotope's tabulated quadrupole moment Q (Stone, IAEA, INDC(NDS)-0833, 2021). A site's number counts its element's sites in the structure's order.", "Spin–orbit coupling is left out, which can move the gradients at and beside Pt. In our tests it moved some heavy elements' by next to nothing, and Bi's in Bi₂Se₃ by over half.", "We haven't compared a gradient at Pt with measurement, so the known error doesn't cover it."], "caution": "Some of these results are doubtful; see the notes after them.", "structure": {"cell": {"a": 6.453, "b": 8.752, "c": 6.981, "beta": 92.35}, "sites": [["La", "2m", 0.3738, 0, 0.2487], ["La", "2n", 0.3766, 0.5, 0.2501], ["La", "4o", 0.1288, 0.2458, 0.7717], ["Ru", "1a", 0, 0, 0], ["Rh", "1b", 0, 0.5, 0], ["Pt", "2l", 0.5, 0.2505, 0.5]], "relaxed_in": "r²SCAN", "starting_structure": "a calculated one from the Alexandria database"}, "values": {"sites": {"La1": {"Vzz_1e21_V_per_m2": 8.17, "asymmetry": 0.5, "isotope": "139La", "quadrupole_coupling_size_MHz": 40.7, "highest_NQR_line_MHz": 8.49}, "La2": {"Vzz_1e21_V_per_m2": 8.77, "asymmetry": 0.33, "isotope": "139La", "quadrupole_coupling_size_MHz": 43.7, "highest_NQR_line_MHz": 9.26}, "La3": {"Vzz_1e21_V_per_m2": 8.23, "asymmetry": 0.5, "isotope": "139La", "quadrupole_coupling_size_MHz": 41.0, "highest_NQR_line_MHz": 8.56}, "Ru": {"Vzz_1e21_V_per_m2": 8.09, "asymmetry": 1.0, "isotope": "101Ru", "quadrupole_coupling_size_MHz": 90.0, "highest_NQR_line_MHz": 23.8}, "Rh": {"Vzz_1e21_V_per_m2": 9.04, "asymmetry": 0.84}, "Pt": {"Vzz_1e21_V_per_m2": -34.1, "asymmetry": 0.65, "Vzz_axis": "at 87° to its shortest bond (to La)"}}}, "ground_state": {"method": "r²SCAN", "program": "dft", "energy_above_hull_meV_per_atom": 54, "magnetic_order": "none"}, "notes_on_the_results": {"notes": ["By Löwdin's projections in the DFT code, Pt's d orbitals hold 8.94 electrons, and dxy + dx²−y² − (dxz + dyz)/2 − dz² is −0.04, with z along the axis of Vzz. These counts move charge from anions to cations, so they compare only between sites with like neighbours, and to about 0.03 electron. A positive imbalance makes Vzz more positive, but uneven p orbitals, which aren't counted, often outweigh it.", "The gradient at Pt is what is left of large parts that cancel.", "At La1, La2, La3, Ru and Rh, a coarser mesh of k-points may change the gradient by up to a quarter, or by 0.04 × 10²¹ V/m² where it is small.", "Where the asymmetry is near 1, Vzz's sign and axis say little."]}, "run_times": {"this_property": ["r²SCAN single point with electric field gradients (12 atoms, 490 k-points): 3.3 min on 4 vCPUs (Intel Xeon).", "r²SCAN single point with electric field gradients on a coarser k-mesh as a check (12 atoms, 224 k-points): 73 s on 4 vCPUs (Intel Xeon).", "r²SCAN single point (12 atoms, 224 k-points): 26 s on 16 vCPUs (AMD EPYC).", "Together these used 25 vCPU-minutes."]}}